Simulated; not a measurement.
{"formula": "ZrSiAs", "space_group": "P4/nmm", "property": "plasma frequency and Fermi velocity", "method": {"name": "r²SCAN", "program": "The DFT code and BoltzTraP2 26.3.1", "known_error": "In our tests on 28 metals, its plasma frequencies missed the measured ones by 13% in the median and were mostly too high, most of all in the magnets Fe and FeSn, at 1.7 and 2.6 times the measured."}, "notes": ["BoltzTraP2 interpolated the bands from 1140 irreducible k-points. The sums over the Fermi surface are at 300 K, without spin–orbit coupling. The plasma frequency is Drude's, unscreened. All electrons are taken to have one mean free path λ, which isn't calculated. Correlations that make electrons heavier are left out."], "caution": "The crystal's structure or ground state is in some doubt; see the notes after the results.", "structure": {"origin_choice": 2, "cell": {"a": 3.618, "c": 8.327}, "sites": [["Zr", "2c", 0.25, 0.25, 0.2648], ["Si", "2a", 0.75, 0.25, 0], ["As", "2c", 0.25, 0.25, 0.6168]], "relaxed_in": "r²SCAN", "starting_structure": "a calculated one from the Alexandria database"}, "values": {"plasma_frequency_eV": 5.01, "rms_fermi_velocity_1e5_m_per_s": 7.74, "resistivity_times_mean_free_path_1e-16_ohm_m2": 15.8, "lowest_plasma_frequency_eV": 2.36, "highest_plasma_frequency_eV": 5.9, "resistivity_times_mean_free_path_along_best_axis_1e-16_ohm_m2": 11.5, "resistivity_times_mean_free_path_along_worst_axis_1e-16_ohm_m2": 58.5}, "ground_state": {"method": "r²SCAN", "program": "dft", "energy_above_hull_meV_per_atom": 64, "magnetic_order": "none"}, "notes_on_the_results": {"notes": ["The plasma frequency is 5.90 eV in the ab plane and 2.36 along c, with a root mean square of 5.01. On their own k-mesh, these sums have 0.29 states per eV and atom at the Fermi level.", "The resistivity times λ is 11.5 × 10⁻¹⁶ Ω m² in the ab plane and 58.5 along c, with a harmonic mean of 15.8.", "The remaining notes are on the crystal's structure and ground state.", "Learned potentials relaxed some other structures of this formula and put them higher, and DFT didn't calculate them, so one may still be lower."]}, "run_times": {"this_property": ["r²SCAN single point with band energies, 5 runs (6 atoms, 384 k-points): from 13 s (bands at 75 k-points) to 27 s (bands at 320 k-points) on 4 vCPUs (Intel Xeon), summing to 97 s.", "r²SCAN single point with band energies, 2 runs (6 atoms, 384 k-points): 7 s (bands at 1,140 k-points) and 8 s (bands at 440 k-points) on 16 vCPUs.", "BoltzTraP2, band interpolation and Boltzmann transport, 4 runs (6 atoms, 4 bands): from 4 s (75 irreducible k-points) to 13 s (1,140 irreducible k-points) on 4 vCPUs (AMD EPYC), summing to 30 s.", "Together these used 12 vCPU-minutes."]}}